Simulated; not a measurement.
{"formula": "AgSc2InTe4", "space_group": "Cmcm", "property": "band gap", "method": {"name": "HSE06, without phonons or spin–orbit coupling, but for the values that name the coupling", "program": "dft", "known_error": "In our tests on 80 compounds of Cu or Ag, HSE06 missed the measured gap by 0.35 eV on average, and was usually too narrow."}, "notes": ["The change that spin–orbit coupling makes to the gap is from HSE06 made self-consistent with it.", "Coordinates of k are in the reciprocal axes of the conventional cell.", "The remaining notes are on the crystal's structure and ground state.", "r²SCAN+rVV10 puts Cu's and Ag's filled d levels too high, so such a compound's gap is typically 0.6 to 1.1 eV too narrow, and can close."], "caution": "Some of these results are doubtful; see the notes after them.", "values": {"band_gap_eV": 0.2, "gap_type": "indirect", "valence_top_at": "Γ", "conduction_bottom_at": "zone-boundary point k = (0, 1, 0)", "least_direct_gap_eV": 0.42, "least_direct_gap_at": "Γ", "band_gap_with_spin_orbit_eV": 0.18, "least_direct_gap_with_spin_orbit_eV": 0.39}, "structure": {"cell": {"a": 4.21, "b": 14.25, "c": 15.12}, "sites": [["Ag", "4c", 0, 0.1597, 0.25], ["Sc", "8f", 0, 0.3729, 0.5724], ["In", "4c", 0, 0.8654, 0.25], ["Te", "4a", 0, 0, 0], ["Te", "4c", 0, 0.538, 0.25], ["Te", "8f", 0, 0.2687, 0.1015]], "relaxed_in": "r²SCAN+rVV10", "starting_structure": "a calculated one from the Alexandria database"}, "ground_state": {"method": "r²SCAN+rVV10", "program": "dft", "energy_above_hull_meV_per_atom": 112, "band_gap_eV": 0.0, "band_gap_with_spin_orbit_eV": 0.0, "magnetic_order": "none"}, "notes_on_the_results": {"notes": ["In so narrow a gap the coupling may have inverted the bands, which this calculation doesn't check."]}, "run_times": {"this_property": ["HSE06 single point with band energies, 2 runs (16 atoms, 40 k-points, bands at 4 k-points): 24 to 42 s each on 32 vCPUs (AMD EPYC).", "HSE06 single point with band energies, 4 runs (16 atoms): from 27 s (12 k-points, bands at 4 k-points) to 36 s (20 k-points, bands at 5 k-points) on 16 vCPUs (AMD EPYC), summing to 2.2 min.", "HSE06 single point (16 atoms, 40 k-points): 33 s on 32 vCPUs (AMD EPYC).", "HSE06 single point, 2 runs (16 atoms): 19 s (12 k-points) and 26 s (20 k-points) on 16 vCPUs (AMD EPYC).", "HSE06+SOC single point (16 atoms, 20 k-points): 2.8 min on 32 vCPUs (AMD EPYC).", "HSE06+SOC single point with band energies, 2 runs (16 atoms, 20 k-points, bands at 5 k-points): 7.1 min each on 16 vCPUs (AMD EPYC).", "Together these used 6.9 vCPU-hours."]}}